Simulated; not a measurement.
{"formula": "PdPt14Sn", "space_group": "Amm2", "property": "Mössbauer parameters", "of": {"nucleus": "119Sn"}, "method": {"name": "r²SCAN", "program": "dft", "known_error": "In our tests its isomer shifts missed 27 measured ones by 0.12 mm/s on average, and its splittings were typically a quarter off, and too large for tin(II)."}, "notes": ["The parameters are for atoms at rest. Velocities are for the γ ray of 23.87 keV. The splitting has the sign of eQVzz, for the excited level's tabulated quadrupole moment Q of −132 mb (Stone, IAEA, INDC(NDS)-0833, 2021).", "The isomer shift is against CaSnO₃ or SnO₂, from the density at the nucleus by a straight line that is fitted to the measured shifts of 27 sites. How well it ranks similar crystals hasn't been tested.", "Spin–orbit coupling is left out, which can move the gradients at and beside Pt and Sn. In our tests it moved some heavy elements' by next to nothing, and Bi's in Bi₂Se₃ by over half."], "caution": "The crystal's structure or ground state is in some doubt; see the notes after the results.", "structure": {"cell": {"a": 9.316, "b": 5.535, "c": 9.64}, "sites": [["Pd", "2a", 0, 0, 0], ["Pt", "2b", 0.5, 0, 0.1702], ["Pt", "2b", 0.5, 0, 0.6699], ["Pt", "4c", 0.2491, 0, 0.3345], ["Pt", "4c", 0.25, 0, 0.835], ["Pt", "4d", 0, 0.2492, 0.7505], ["Pt", "4e", 0.5, 0.2501, 0.42], ["Pt", "8f", 0.2496, 0.2494, 0.0851], ["Sn", "2a", 0, 0, 0.5012]], "relaxed_in": "r²SCAN", "starting_structure": "a calculated one from the Alexandria database"}, "values": {"sites": {"Sn": {"isomer_shift_mm_per_s": 1.24, "quadrupole_splitting_mm_per_s": -0.03, "Vzz_1e21_V_per_m2": 0.33, "asymmetry": 0.12, "Vzz_axis": "along a"}}}, "ground_state": {"method": "r²SCAN", "program": "dft", "energy_above_hull_meV_per_atom": 41, "magnetic_order": "none"}, "notes_on_the_results": {"notes": ["By Löwdin's projections, Sn's valence shell holds 1.34 s and 2.68 p electrons, of which the p orbital along the axis of Vzz holds 0.91 electrons, and the two across it 0.89 each on average. These counts move charge from anions to cations, so they compare only between sites with like neighbours, and to about 0.03 electron. In our tests an imbalance of under 0.2 electron followed the gradient poorly. In a few test crystals an s electron was worth about +3.6 mm/s of shift, and a p electron −0.4.", "The remaining notes are on the crystal's structure and ground state.", "Started from a learned potential's guess instead, DFT relaxes the crystal into another form, with space group Cmmm and 15.70 Å³ per atom, which is 18 meV per atom lower, and which the energy above the hull doesn't count."]}, "run_times": {"this_property": ["r²SCAN single point with electric field gradients, 2 runs (16 atoms): 36 s (384 k-points) and 71 s (768 k-points) on 16 vCPUs (Intel Xeon).", "r²SCAN single point (16 atoms, 864 k-points): 2.2 min on 16 vCPUs (Intel Xeon).", "Together these used 64 vCPU-minutes."]}}